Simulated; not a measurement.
{"material": "amorphous SiO₂/largely crystalline HfO₂ with an oxide layer of 75% Sc and 25% Nb", "family": "dipole layers between amorphous silica and largely crystalline hafnia", "design": {"dopant": "Sc", "codopant": "Nb", "share": 25}, "added_cations_1e14_per_cm2": {"Nb": 1.81, "Sc": 5.44}, "method": "Learned potentials made this structure. NEP89 quenched the two films, and PET-MAD relaxed them, and then, with every mass set to 25 u, melted the middle of the stack at 5000 K, held it at 3200 K for 4.5 ps, cooled it to 1400 K in 9 ps and then to 100 K, and relaxed it. r²SCAN at 500 eV (PAW, Γ point, dipole correction) then relaxed it for up to 12 steps, towards 0.12 eV/Å. Atoms tagged 0 stayed where the potentials put them, and those tagged 2 moved as one body. The undoped stacks' and crystalline oxides' values were calculated beforehand in the DFT code, with the same PAW files. A threshold shift is the vacuum step of a blank, which is the same stack with a layer of HfO₂, less this stack's.", "check_against_measurements": "This method missed its check: for six elements, differences between mean shifts were 0.32 V off, where 0.25 was allowed and predicting no change gives 0.44. That supports a large change's direction, and not its size. The other quantities are unchecked. No measured shift was compared for Nb. Measured with Sc alone, in other stacks: −0.05 V for a whole film of its oxide, with fixed charge taken out (Adachi et al., ECS Transactions 11(4), 157, 2007).", "limits": "There is no silicon channel, gate metal or fixed charge, and the layer was put at the interface by hand. The potentials have no explicit long-range electrostatics. PET-MAD's energies favour large dipoles more than r²SCAN's do, so it probably exaggerates differences between layers. The slab's free faces can set its gap. The melt's height is fixed by an assumed volume for each oxide, which the added thickness mostly repeats.", "note": "This is one small glass. Its step scatters from glass to glass by 0.6 to 1.2 V, depending on the layer, so only the mean of many is a prediction. A state's shares are as the DFT code divides it among the atoms, and another division would give other shares.", "zero_of_the_shifts": "The blank only adds HfO₂ to HfO₂, which should shift nothing, yet its vacuum step lies 0.26 ± 0.05 V from that of the stack with no layer, for an unknown cause. So the zero of these shifts is unsure by about that much, and those from the blank were mostly more negative than the measured ones. This layer's mean shift is negative from the blank and positive from the stack with no layer, so the calculation doesn't show which way it moves a threshold.", "threshold_shift_of_all_cells_V": {"mean": -0.209, "standard_error": 0.058, "cells": 128, "mean_from_the_stack_with_no_layer": 0.055}, "r2SCAN": {"vacuum_step_hafnia_less_silica_eV": -1.351, "slab_gap_eV": 4.061, "highest_filled_state_shares": {"Si": 0.01, "O": 0.95, "Hf": 0.01, "Sc": 0.03, "Nb": 0.01}, "lowest_empty_state_shares": {"Si": 0.01, "O": 0.33, "Hf": 0.08, "Sc": 0.14, "Nb": 0.43}, "threshold_shift_V": -0.176, "largest_force_left_eV_per_angstrom": 0.091, "dopants": {"Nb": {"effective_coordination_number": 4.25, "oxygen_bond_angstrom": 1.884, "share_of_its_oxygens_on_Si": 0.22, "share_of_its_oxygens_on_Hf": 0.33}, "Sc": {"effective_coordination_number": 4.17, "oxygen_bond_angstrom": 2.036, "share_of_its_oxygens_on_Si": 0.41, "share_of_its_oxygens_on_Hf": 0.36}}, "Si_O_Si_bridges": 43, "oxygens_on_one_Si": 10, "O_O_bonds": 0}, "structure_from_the_learned_potentials": {"cell_angstrom": [10.5, 10.5, 29.0], "elements": "Si Si O O Si O Si O Si Si O O O O O O Si O O Si O O Si O O O O O Si O O O O Si O O Si Si O O Si O Si Si O O Si Si O O O O O O Si O O O O O O O Si O O Si O Si Si O O Si O O O Hf Hf O Hf Hf O Hf Hf O O O O O O Hf O O O O O O O O O Hf Hf O O O Hf Hf O O O Hf O O O O Hf O Hf O O Hf Hf O Hf Hf Hf Hf O O O O O Hf O Hf O O O O O Hf O O O Hf O Sc O Nb Sc O O O O O Sc Sc O O O O Nb O Sc O O Sc", "tags": "1010111100011110001000011011000000011001111000111010100111000110000100011122122211121221221112212221211211121222212111221211212111222211212111221111111111111111111111", "positions_angstrom": [[0.584, 3.739, 11.841], [3.743, 7.962, 6.222], [1.6, 9.472, 15.867], [6.683, 7.696, 8.117], [9.642, 6.466, 12.12], [1.304, 7.898, 9.514], [7.238, 10.134, 11.65], [2.708, 5.62, 9.277], [7.82, 4.75, 7.275], [2.595, 2.684, 7.552], [5.491, 1.182, 6.388], [3.588, 2.094, 15.898], [5.686, 7.057, 13.143], [6.252, 0.628, 12.574], [3.767, 0.249, 13.527], [7.615, 5.301, 8.794], [2.109, 6.927, 8.532], [10.08, 1.79, 8.388], [6.263, 6.787, 10.556], [6.416, 6.373, 9.002], [4.412, 10.348, 8.351], [3.906, 3.559, 7.871], [4.159, 0.345, 6.814], [6.507, 9.968, 10.218], [7.423, 8.641, 12.178], [9.396, 4.462, 7.112], [4.422, 2.614, 12.68], [4.371, 0.788, 10.805], [6.806, 7.455, 6.505], [1.114, 6.364, 7.4], [6.284, 1.548, 8.885], [2.072, 2.208, 8.988], [2.573, 7.153, 5.37], [4.028, 4.717, 8.992], [5.128, 5.672, 8.339], [0.058, 3.464, 10.32], [10.186, 8.045, 9.627], [6.64, 1.864, 7.32], [7.368, 5.939, 6.25], [2.196, 3.644, 11.688], [7.791, 4.044, 15.594], [10.177, 7.583, 13.13], [10.197, 10.493, 11.596], [9.496, 8.738, 6.577], [3.752, 9.564, 5.922], [1.523, 3.654, 6.878], [4.6, 1.003, 12.41], [0.576, 2.12, 9.592], [4.463, 4.138, 10.451], [0.493, 5.216, 5.182], [8.067, 6.129, 12.409], [6.892, 3.44, 7.042], [0.068, 5.163, 12.337], [9.544, 8.254, 8.139], [1.056, 6.641, 5.808], [9.643, 6.801, 10.497], [9.886, 9.303, 10.564], [0.61, 0.976, 10.712], [3.296, 7.754, 7.787], [2.926, 1.389, 6.661], [8.011, 1.134, 6.922], [6.883, 3.406, 14.426], [3.759, 3.945, 11.905], [10.473, 7.84, 5.625], [5.292, 7.533, 5.89], [9.605, 1.288, 6.894], [10.063, 10.273, 6.512], [5.348, 0.407, 9.554], [0.107, 3.94, 6.174], [7.954, 8.522, 6.035], [10.096, 2.412, 5.786], [6.84, 7.114, 12.05], [3.364, 2.093, 19.437], [8.231, 7.235, 18.616], [1.869, 4.018, 22.001], [8.588, 0.517, 23.383], [6.919, 2.526, 18.511], [4.587, 7.523, 21.807], [3.342, 0.519, 23.392], [6.002, 2.269, 22.282], [3.265, 9.301, 19.7], [1.941, 9.194, 17.83], [2.445, 2.0, 17.545], [9.839, 4.021, 21.796], [2.732, 4.028, 17.985], [9.838, 0.52, 21.8], [4.638, 2.272, 23.759], [5.791, 9.228, 20.171], [4.587, 0.523, 21.804], [0.755, 5.769, 22.282], [7.953, 4.364, 19.169], [5.791, 7.658, 18.149], [0.471, 2.265, 20.209], [9.836, 7.52, 21.797], [1.868, 7.521, 22.002], [6.214, 0.551, 18.38], [9.886, 2.272, 23.757], [7.446, 9.27, 23.806], [7.445, 5.765, 23.811], [7.216, 9.187, 18.633], [6.002, 9.269, 22.284], [4.003, 4.995, 13.073], [9.345, 4.362, 15.112], [2.195, 2.269, 23.818], [9.827, 7.676, 19.725], [9.96, 0.4, 19.687], [0.132, 4.376, 17.835], [2.196, 9.27, 23.817], [0.607, 9.257, 20.154], [3.34, 7.519, 23.394], [7.117, 0.519, 21.991], [4.588, 4.027, 21.807], [1.867, 0.519, 22.004], [3.127, 5.78, 19.838], [0.755, 2.269, 22.286], [5.784, 2.363, 20.185], [6.781, 5.828, 18.252], [5.552, 4.002, 18.103], [9.887, 9.265, 23.757], [8.591, 7.516, 23.383], [9.843, 3.858, 19.621], [7.444, 2.267, 23.805], [4.504, 0.399, 19.602], [4.326, 7.536, 19.613], [0.754, 9.268, 22.285], [1.731, 5.892, 18.279], [7.118, 4.019, 21.992], [0.537, 10.253, 12.979], [7.933, 2.72, 16.634], [3.528, 0.171, 17.607], [7.114, 7.517, 21.999], [3.34, 4.019, 23.393], [9.886, 5.766, 23.754], [8.59, 4.016, 23.381], [0.309, 5.764, 20.039], [3.06, 7.448, 17.945], [4.637, 5.77, 23.768], [7.262, 5.327, 16.386], [2.194, 5.77, 23.813], [4.203, 4.026, 19.625], [1.346, 5.952, 16.192], [5.67, 5.786, 20.067], [4.639, 9.272, 23.763], [6.0, 5.767, 22.29], [9.326, 0.996, 14.9], [1.078, 8.544, 14.1], [8.537, 9.34, 20.131], [4.257, 7.01, 14.404], [7.396, 1.446, 14.304], [0.544, 7.65, 18.148], [4.273, 5.561, 15.598], [8.851, 10.154, 17.808], [8.848, 2.012, 18.965], [1.875, 3.756, 14.598], [4.347, 0.05, 15.526], [9.493, 1.258, 16.844], [6.193, 0.56, 15.415], [0.726, 2.304, 16.297], [4.562, 8.505, 15.403], [2.627, 7.467, 13.674], [0.593, 4.344, 15.812], [0.052, 2.6, 12.852], [0.666, 1.469, 14.231], [0.876, 0.554, 18.155], [8.629, 0.466, 11.91], [3.954, 3.814, 14.777]]}, "structure_after_r2SCAN": {"cell_angstrom": [10.5, 10.5, 29.0], "elements": "Si Si O O Si O Si O Si Si O O O O O O Si O O Si O O Si O O O O O Si O O O O Si O O Si Si O O Si O Si Si O O Si Si O O O O O O Si O O O O O O O Si O O Si O Si Si O O Si O O O Hf Hf O Hf Hf O Hf Hf O O O O O O Hf O O O O O O O O O Hf Hf O O O Hf Hf O O O Hf O O O O Hf O Hf O O Hf Hf O Hf Hf Hf Hf O O O O O Hf O Hf O O O O O Hf O O O Hf O Sc O Nb Sc O O O O O Sc Sc O O O O Nb O Sc O O Sc", "tags": "1010111100011110001000011011000000011001111000111010100111000110000100011122122211121221221112212221211211121222212111221211212111222211212111221111111111111111111111", "positions_angstrom": [[0.562, 3.722, 11.816], [3.743, 7.962, 6.222], [1.527, 9.419, 15.756], [6.683, 7.696, 8.117], [9.618, 6.432, 12.082], [1.302, 7.895, 9.516], [7.2, 10.095, 11.618], [2.709, 5.62, 9.274], [7.82, 4.75, 7.275], [2.595, 2.684, 7.552], [5.491, 1.182, 6.388], [3.455, 1.999, 15.791], [5.673, 6.994, 13.139], [6.189, 0.572, 12.527], [3.667, 0.166, 13.421], [7.615, 5.301, 8.794], [2.109, 6.927, 8.532], [10.08, 1.79, 8.388], [6.243, 6.782, 10.552], [6.416, 6.373, 9.002], [4.412, 10.348, 8.351], [3.906, 3.559, 7.871], [4.159, 0.345, 6.814], [6.479, 9.932, 10.186], [7.389, 8.615, 12.171], [9.396, 4.462, 7.112], [4.358, 2.557, 12.658], [4.338, 0.782, 10.759], [6.806, 7.455, 6.505], [1.114, 6.364, 7.4], [6.284, 1.548, 8.885], [2.072, 2.208, 8.988], [2.573, 7.153, 5.37], [4.028, 4.717, 8.992], [5.128, 5.672, 8.339], [0.043, 3.466, 10.291], [10.181, 8.022, 9.617], [6.64, 1.864, 7.32], [7.368, 5.939, 6.25], [2.171, 3.614, 11.652], [7.683, 3.98, 15.41], [10.132, 7.568, 13.074], [10.149, 10.482, 11.548], [9.496, 8.738, 6.577], [3.752, 9.564, 5.922], [1.523, 3.654, 6.878], [4.542, 0.954, 12.363], [0.575, 2.121, 9.583], [4.454, 4.115, 10.442], [0.493, 5.216, 5.182], [8.049, 6.088, 12.377], [6.892, 3.44, 7.042], [0.061, 5.146, 12.329], [9.544, 8.254, 8.139], [1.056, 6.641, 5.808], [9.64, 6.764, 10.462], [9.847, 9.275, 10.544], [0.58, 0.956, 10.676], [3.296, 7.754, 7.787], [2.926, 1.389, 6.661], [8.011, 1.134, 6.922], [6.715, 3.352, 14.283], [3.732, 3.901, 11.88], [10.473, 7.84, 5.625], [5.292, 7.533, 5.89], [9.605, 1.288, 6.894], [10.063, 10.273, 6.512], [5.345, 0.405, 9.54], [0.107, 3.94, 6.174], [7.954, 8.522, 6.035], [10.096, 2.412, 5.786], [6.822, 7.082, 12.045], [3.231, 2.001, 19.289], [8.079, 7.124, 18.449], [1.714, 3.912, 21.804], [8.434, 0.411, 23.186], [6.776, 2.428, 18.302], [4.433, 7.417, 21.611], [3.187, 0.413, 23.196], [5.848, 2.162, 22.085], [3.128, 9.199, 19.541], [1.801, 9.099, 17.738], [2.298, 1.905, 17.411], [9.685, 3.915, 21.6], [2.586, 3.932, 17.825], [9.684, 0.414, 21.604], [4.483, 2.166, 23.562], [5.651, 9.12, 19.977], [4.433, 0.417, 21.608], [0.601, 5.663, 22.086], [7.801, 4.259, 18.97], [5.644, 7.548, 17.964], [0.318, 2.166, 20.011], [9.682, 7.414, 21.601], [1.714, 7.415, 21.806], [6.084, 0.448, 18.195], [9.732, 2.166, 23.56], [7.292, 9.164, 23.61], [7.291, 5.659, 23.615], [7.081, 9.077, 18.446], [5.848, 9.163, 22.088], [3.976, 4.951, 13.048], [9.228, 4.277, 14.912], [2.041, 2.163, 23.621], [9.678, 7.569, 19.53], [9.799, 0.301, 19.501], [-0.008, 4.288, 17.653], [2.042, 9.164, 23.62], [0.466, 9.162, 19.944], [3.186, 7.413, 23.197], [6.963, 0.413, 21.794], [4.433, 3.92, 21.61], [1.713, 0.413, 21.807], [2.986, 5.68, 19.671], [0.6, 2.163, 22.089], [5.658, 2.265, 19.986], [6.632, 5.728, 18.057], [5.406, 3.893, 17.897], [9.732, 9.159, 23.56], [8.437, 7.41, 23.187], [9.687, 3.762, 19.428], [7.29, 2.161, 23.609], [4.38, 0.304, 19.414], [4.191, 7.433, 19.429], [0.6, 9.162, 22.089], [1.594, 5.795, 18.116], [6.964, 3.913, 21.795], [0.503, 10.223, 12.911], [7.818, 2.637, 16.431], [3.39, 0.08, 17.485], [6.96, 7.411, 21.802], [3.186, 3.913, 23.196], [9.732, 5.66, 23.557], [8.436, 3.91, 23.185], [0.164, 5.664, 19.858], [2.912, 7.356, 17.788], [4.483, 5.664, 23.572], [7.167, 5.264, 16.205], [2.04, 5.664, 23.616], [4.07, 3.931, 19.442], [1.223, 5.879, 16.034], [5.524, 5.667, 19.875], [4.485, 9.166, 23.566], [5.846, 5.661, 22.093], [9.248, 0.915, 14.768], [1.071, 8.505, 13.994], [8.391, 9.235, 19.947], [4.194, 6.911, 14.338], [7.313, 1.394, 14.228], [0.396, 7.55, 17.966], [4.177, 5.489, 15.568], [8.72, 10.052, 17.635], [8.699, 1.92, 18.777], [1.822, 3.701, 14.493], [4.223, -0.04, 15.423], [9.394, 1.172, 16.696], [6.057, 0.513, 15.29], [0.613, 2.247, 16.151], [4.473, 8.422, 15.321], [2.59, 7.389, 13.563], [0.478, 4.275, 15.637], [0.001, 2.569, 12.791], [0.617, 1.408, 14.145], [0.721, 0.472, 17.981], [8.579, 0.447, 11.86], [3.921, 3.733, 14.733]]}, "run_times": ["melt and quench of 2 cells with the learned potential PET-MAD, 64 runs (166 atoms): 2,977 to 4,756 s each on 4 vCPUs (AMD EPYC, Intel Xeon).", "r²SCAN relaxation, 128 runs (166 atoms): 106 to 1,069 s each on 16 vCPUs (AMD EPYC, Intel Xeon).", "HSE06 single point, 4 runs (166 atoms): 467 to 502 s each on 16 vCPUs (AMD EPYC)."]}